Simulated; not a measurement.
{"formula": "Cs2CdF4", "space_group": "I4/mmm", "property": "refractive index and optical absorption", "method": {"name": "r²SCAN by independent particles, moved to HSE06's gap, without excitons, local fields, phonons or spin–orbit coupling", "program": "dft", "known_error": "In our tests on 54 crystals with direct gaps over 1.2 eV, it missed the refractive index measured below the gap by 3% on average, while Abbe numbers were about a quarter too high, and absorption near the edge was often only half the measured."}, "notes": ["The onsets rest on HSE06's gap, which is too narrow in such halides, and leave out excitons, which lower a real edge and so take back part of that error. In our tests on five, that gap lay from 1.5 eV under the measured edge of absorption to 0.3 above it.", "The remaining notes are on the crystal's structure and ground state.", "The gap of a halide in r²SCAN is typically 25 to 35% too narrow, by our tests."], "values": {"refractive_index_at_long_wavelengths": 1.53, "electronic_permittivity": 2.35, "refractive_index_at_589_nm": 1.54, "refractive_index_at_589_nm_by_polarisation": {"across c": 1.54, "along c": 1.55}, "birefringence_at_long_wavelengths": 0.004, "birefringence_at_589_nm": 0.005, "abbe_number": 75, "onset_of_direct_absorption_at_1_per_μm_eV": 7.16, "onset_above_band_gap_eV": 1.04, "onset_of_direct_absorption_at_10_per_μm_eV": 7.62, "direct_absorption_at_589_nm_per_μm": 0, "efficiency_of_an_ideal_solar_cell_0.5_μm_thick_by_direct_absorption_percent": 0.0}, "structure": {"cell": {"a": 4.484, "c": 14.705}, "sites": [["Cs", "4e", 0, 0, 0.353], ["Cd", "2a", 0, 0, 0], ["F", "4c", 0, 0.5, 0], ["F", "4e", 0, 0, 0.1504]], "relaxed_in": "r²SCAN", "starting_structure": "a calculated one, made by putting other elements into a structure from the Materials Project or the Crystallography Open Database and relaxing it with the learned potential PET-OMat"}, "ground_state": {"method": "r²SCAN", "program": "dft", "energy_above_hull_meV_per_atom": 0, "magnetic_order": "none"}, "notes_on_the_results": {"notes": ["Every transition is moved up by 1.32 eV, which makes the least direct gap 7.02 eV, as in HSE06. The band gap in HSE06 is 6.12 eV, and without phonons nothing is absorbed between the two.", "The transition across r²SCAN's least direct gap, at Γ, is forbidden or nearly so: its Kane energy 2|p|²/m is under 0.01 eV. The first transition at that point whose mean Kane energy is 1 eV or more lies 0.14 eV higher.", "Some polarisation reaches 1 per μm at 7.15 eV, and at 7.29 eV all of them do, a spread of 0.14 eV. By axis, it is first reached at 7.15 eV across c and 7.29 eV along c.", "Up to 14 eV, the mean ε₂, smoothed by 0.1 eV, has peaks of 1.8 at 10.7 eV and 1.5 at 11.9 eV."]}, "run_times": {"this_property": ["HSE06 single point with band energies (7 atoms, 75 k-points, bands at 3 k-points): 18 s on 16 vCPUs (Intel Xeon).", "r²SCAN single point with independent-particle optics (7 atoms, 147 k-points, 64 bands, k·p interpolation between the k-points): 16 s on 4 vCPUs (AMD EPYC).", "r²SCAN single point with independent-particle optics (7 atoms, 147 k-points, 1 k-point for the optics, 19 empty bands): 6 s on 4 vCPUs (AMD EPYC).", "Together these used 6.3 vCPU-minutes."]}}